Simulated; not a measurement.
{"formula": "SnSe", "space_group": "Cmcm", "property": "point defect", "of": {"defect": "In on Sn's site"}, "method": {"name": "HSE06 supercell at one k-point, with the atoms held where r²SCAN+rVV10 left them after a search in PBEsol, and corrected for its size", "program": "VASP 6.6.1, with our DFT code for the band gap and the permittivities, and pydefect 0.10.1 for the correction", "known_error": "Twenty donors' levels were 0.13 eV from measured ones on average, but the eight deeper than 0.1 eV were 0.3 off and the worst 1.2."}, "notes": ["Charges from +1 to −1 were calculated, in a supercell of 48 atoms whose images lie 11.8 Å apart. There, at one mean-value k-point, away from Γ, VASP relaxed seven defect structures with PBEsol, and then, with r²SCAN+rVV10, the best at each charge that the defect held. A relaxation stops, often at its first step in the second functional, once it is predicted to gain under 4 meV more in the first or 8 meV in the second, and that gain is counted. One that runs out of steps may have up to 50 meV left. The size correction (after Kumagai and Oba) uses a static permittivity taken as 21 to over 200 by axis. In our DFT code's perturbation theory with r²SCAN a polar vibration is imaginary, at 68i cm⁻¹, so the crystal has no static permittivity of its own, and that vibration is taken as real and very soft.", "Only the nearest neighbours are listed, so longer bonds may be left out.", "The remaining notes are on the crystal's structure and ground state.", "A real form can lie above another if it is made at high pressure or temperature. DFT can also misrank two forms, as r²SCAN puts rutile above anatase, and hcp Co above bcc."], "caution": "Some of these results are doubtful; see the notes after them.", "values": {"host_band_gap_eV": 0.48}, "structure": {"cell": {"a": 4.249, "b": 11.787, "c": 4.224}, "sites": [["Sn", "4c", 0, 0.1252, 0.25], ["Se", "4c", 0, 0.3547, 0.25]], "relaxed_in": "r²SCAN+rVV10", "starting_structure": "a calculated one from the Materials Project"}, "ground_state": {"method": "r²SCAN+rVV10", "program": "our DFT code", "energy_above_hull_meV_per_atom": 20, "magnetic_order": "none"}, "notes_on_the_results": {"notes": ["By its imaginary polar vibration the perfect crystal would distort at 0 K, and these numbers are for the undistorted form.", "VASP then ran HSE06 on three of the defect's structures and on the perfect cell, with the atoms held. Those are the states that were stable in r²SCAN or might become so, and the hybrid hasn't tested any other charge. The valence-band top is the perfect cell's highest level, moved by r²SCAN's step from its k-point to the true top, and the gap of 0.5 eV is HSE06's by our DFT code. These values leave out spin–orbit coupling, which narrows the ground state's gap by 0.03 eV.", "A carrier is widely spread in the hybrid. In so small a cell its exchange with itself and the size correction then make its level too deep, so that isn't settled. In our tests such acceptors came out 0.15 to 0.35 eV deeper than measured.", "As the Fermi level rises through the gap, the defect's charge goes from 0 to −1. (0/−1) isn't settled, and came out 0.13 eV above the valence-band top and 0.35 eV below the conduction-band bottom. No positive state was found to be stable in the gap (though the crossing (+1/0) lies only 0.05 eV inside the valence band).", "Counting from the valence-band top, the study from r²SCAN+rVV10's energies, in the same gap, has (0/−1) shallow, under 0.01 eV from the valence-band top by a hydrogen-like model.", "At a charge of −1, it has 6 Se at 2.92 to 3.48 Å and 2 Sn at 3.36 Å, where Sn had 5 Se at 2.70 to 3.01 Å. At a charge of 0, with one unpaired electron and 43% of the atoms' spin on one In and one Se, it has 5 Se at 2.78 to 3.37 Å and 2 Sn at 3.38 Å, where Sn had 5 Se at 2.70 to 3.01 Å.", "At a charge of 0 a carrier has a wide orbital, which in so small a cell gains up to 0.10 eV too much by exchange with itself, so it may be bound that much less.", "The remaining notes are on the crystal's structure and ground state.", "The crystal lies 20 meV per atom above another structure of this formula, one from the Materials Project in space group Pnma.", "In r²SCAN+rVV10, a gap as narrow as this crystal's is often half the real one, or less."]}, "run_times": {"this_property": ["Our DFT code, r²SCAN single point, 2 runs (4 atoms): 4 s (120 k-points) and 7 s (420 k-points) on 4 vCPUs (AMD EPYC).", "Our DFT code, r²SCAN single point with band energies, 4 runs (4 atoms): from 5 s (192 k-points, bands at 4 k-points) to 12 s (216 k-points, bands at 203 k-points) on 4 vCPUs (AMD EPYC), summing to 30 s.", "Our DFT code, HSE06 single point with band energies (4 atoms, 189 k-points, bands at 10 k-points): 87 s on 16 vCPUs (AMD EPYC).", "Our DFT code, r²SCAN DFPT Γ-point phonons, permittivity and Born charges with their ground state (4 atoms, 420 k-points, 990-point k-mesh for the density and further k-points of its own for the field's response): 77 s on 16 vCPUs (AMD EPYC).", "pydefect, finite-size charge corrections, 8 runs: 2 to 3 s each on 4 vCPUs (AMD EPYC), summing to 22 s.", "Its runs, timed or not, include those on the perfect crystal, and the semilocal search for the defect's structures."]}}